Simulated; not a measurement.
{"formula": "Nb2O3", "space_group": "C2/c", "property": "Seebeck coefficient against doping and temperature", "of": {"carriers": "holes"}, "method": {"name": "Boltzmann equation at a constant relaxation time, on r²SCAN's bands with spin–orbit coupling", "program": "The DFT code and BoltzTraP2 26.3.1", "known_error": "In our tests on six undoped semimetals at 300 K, it had the wrong sign in four, and missed the measured coefficients by 9 to 177 μV/K. In later tests with the DFT code on ScAs and WSi₂, whose bands overlap by over 1 eV, it had the right signs, and missed their small coefficients by up to 7 μV/K. Our only test on a doped crystal whose bands overlap by over 0.1 eV in r²SCAN was Cu₃SbSe₄, which is really a semiconductor, and there it missed measured coefficients by up to 340 μV/K."}, "notes": ["BoltzTraP2 interpolated the bands from 619 k-points that symmetry leaves distinct, and misses further points near the edges by about 4 meV.", "Each mass is that of one parabolic band with as many holes and the same conductivity or Seebeck coefficient. Those are of the holes alone, and count the undoped crystal's own among them.", "The values without an axis are for grains of all orientations side by side. In so low a symmetry the axes are the conductivity's principal ones, which are found anew at each doping and temperature.", "While one sign of carrier conducts, the coefficient depends on how the relaxation time changes with energy, and not on its length. The second set of values has scattering in proportion to the density of states, which in doped crystals missed measurements by more, nearly always falling short, and sometimes had the wrong sign. Among undoped semimetals it had the measured sign in CoSi, NbP, NbAs, TaAs and ScAs, but on r²SCAN's bands not in Fe₂VAl.", "Doping only moves the Fermi level in the static crystal's bands, which is crude at 10²¹ per cm³. Phonon drag and polarons are left out, and whether the crystal can be so doped or so heated isn't calculated."], "caution": "Some of these results are doubtful; see the notes after them.", "values": {"net_doping_per_cm3": [1e+18, 1e+19, 1e+20, 1e+21], "seebeck_coefficient_microvolt_per_K": {"300 K": [2, 2, 1, -2], "600 K": [0, 0, 1, 2], "900 K": [-1, -1, -1, 3]}, "seebeck_coefficient_with_scattering_by_density_of_states_microvolt_per_K": {"300 K": [-9, -9, -9, -10], "600 K": [-27, -27, -27, -25], "900 K": [-40, -40, -39, -38]}, "seebeck_coefficient_by_axis_microvolt_per_K": {"best conducting": {"300 K": [-12, -12, -12, -17], "600 K": [-24, -24, -24, -23], "900 K": [-32, -32, -32, -29]}, "second": {"300 K": [45, 45, 44, 33], "600 K": [75, 75, 73, 61], "900 K": [93, 93, 92, 79]}, "third": {"300 K": [4, 4, 4, 0], "600 K": [9, 9, 9, 7], "900 K": [15, 15, 15, 12]}}, "conductivity_over_relaxation_time_1e18_per_ohm_m_s": {"300 K": [75, 75, 75, 75], "600 K": [75, 75, 75, 75], "900 K": [76, 76, 76, 77]}, "conductivity_over_relaxation_time_by_axis_1e18_per_ohm_m_s": {"best conducting": {"300 K": [150, 150, 140, 130], "600 K": [150, 150, 140, 130], "900 K": [150, 150, 150, 140]}, "second": {"300 K": [43, 43, 44, 56], "600 K": [43, 44, 45, 55], "900 K": [44, 44, 45, 54]}, "third": {"300 K": [36, 36, 36, 36], "600 K": [35, 35, 35, 36], "900 K": [34, 34, 35, 35]}}, "undoped_seebeck_coefficient_microvolt_per_K": {"300 K": 2, "600 K": 0, "900 K": -1}, "undoped_seebeck_coefficient_with_scattering_by_density_of_states_microvolt_per_K": {"300 K": -9, "600 K": -27, "900 K": -40}, "undoped_seebeck_coefficient_by_axis_microvolt_per_K": {"best conducting": {"300 K": -12, "600 K": -24, "900 K": -32}, "second": {"300 K": 45, "600 K": 75, "900 K": 93}, "third": {"300 K": 4, "600 K": 9, "900 K": 15}}, "undoped_conductivity_over_relaxation_time_1e18_per_ohm_m_s": {"300 K": 75, "600 K": 75, "900 K": 76}, "undoped_conductivity_over_relaxation_time_by_axis_1e18_per_ohm_m_s": {"best conducting": {"300 K": 150, "600 K": 150, "900 K": 150}, "second": {"300 K": 43, "600 K": 43, "900 K": 44}, "third": {"300 K": 36, "600 K": 35, "900 K": 34}}, "undoped_carriers_of_each_sign_per_cm3": {"300 K": 1.1e+21, "600 K": 1.2e+21, "900 K": 1.4e+21}, "fermi_level_below_the_valence_band_top_eV": {"300 K": [0.16, 0.16, 0.17, 0.21], "600 K": [0.16, 0.16, 0.16, 0.21], "900 K": [0.15, 0.15, 0.15, 0.2]}, "conductivity_mass_in_electron_masses": {"300 K": [0.96, 0.96, 0.97, 1.1], "600 K": [1.1, 1.1, 1.1, 1.2], "900 K": [1.3, 1.3, 1.3, 1.4]}, "seebeck_mass_in_electron_masses": {"300 K": [2.0, 2.0, 2.0, 1.9], "600 K": [2.0, 2.0, 2.0, 2.0], "900 K": [2.0, 2.0, 2.0, 2.0]}, "highest_power_factor_over_relaxation_time_1e10_W_per_m_K2_s": {"300 K": 0.018, "600 K": 0.042, "900 K": 0.07}, "doping_at_that_power_factor_per_cm3": {"300 K": 1e+17, "600 K": 1e+21, "900 K": 1e+21}, "seebeck_coefficient_at_that_power_factor_microvolt_per_K": {"300 K": 2, "600 K": 2, "900 K": 3}, "overlap_of_these_bands_eV": 0.33}, "structure": {"cell": {"a": 9.343, "b": 5.236, "c": 5.179, "beta": 116.91}, "sites": [["Nb", "8f", 0.0833, 0.2096, 0.032], ["O", "4e", 0, 0.4497, 0.25], ["O", "8f", 0.1802, 0.1351, 0.74]], "relaxed_in": "r²SCAN", "starting_structure": "a calculated one from the Alexandria database"}, "ground_state": {"method": "r²SCAN", "program": "dft", "energy_above_hull_meV_per_atom": 39, "magnetic_order": "none"}, "notes_on_the_results": {"notes": ["The undoped crystal's own electrons and holes change the coefficient by 10 μV/K or more up to 10²¹ per cm³ at 300 K, up to 10²¹ at 600 K and up to 10²¹ at 900 K, and the second set's often at heavier doping and lower temperature too. Those values, of which some even have their sign reversed, hang on the overlap, and on giving electrons and holes the same relaxation time. r²SCAN can close a real gap. HSE06 gives these bands no gap.", "The bands have an overlap of 0.33 eV, against an overlap of 0.34 eV without spin–orbit coupling. A narrow gap or an overlap can change much with the method, and these results with it.", "Within 0.3 eV of their top, the valence bands have maxima at a point near k = (1.11, 0.3, −0.17) (4 valleys) and at the zone-boundary point k = (1, 0, 0) (one valley, 0.03 eV lower). Here k is in the reciprocal axes of the conventional cell. Valleys with a barrier of under 15 meV between them count as one.", "If the real crystal has a gap, even HSE06 may leave it too narrow or closed, since the structure was relaxed without one, which can move the bonds that set it.", "The undoped values hang on the overlap, and the coefficient above all on the assumption that electrons and holes have the same relaxation time. At 300 K the two sets disagree even in its sign, so the bands alone don't settle it.", "The highest power factor is sought among the dopings of 10¹⁷ to 10²¹ per cm³ that give the coefficient the carriers' own sign, and leave the Fermi level within 0.5 eV of the overlap. At 300, 600 and 900 K it is still rising at one of those limits. At 300, 600 and 900 K its coefficient is under 100 μV/K in size, so the carriers' own conduction of heat would leave a poor thermoelectric.", "The remaining notes are on the crystal's structure and ground state.", "The crystal lies 39 meV per atom above another structure of this formula, one built by analogy with a form of TiNb₃O₆, in space group R-3."]}, "run_times": {"this_property": ["r²SCAN+SOC single point with band energies, 3 runs (10 atoms, 448 k-points): from 22 s (bands at 95 k-points) to 42 s (bands at 263 k-points) on 16 vCPUs, summing to 99 s.", "BoltzTraP2, band interpolation and Boltzmann transport (10 atoms, 6 bands, 619 irreducible k-points): 9 s on 4 vCPUs (AMD EPYC).", "BoltzTraP2, band interpolation and search for valleys (10 atoms, 6 bands, 619 irreducible k-points): 6 s on 4 vCPUs (AMD EPYC).", "Together these used 27 vCPU-minutes."]}}